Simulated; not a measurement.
{"title": "HF replacing H on (*N)₂(*NH)SiH, on β-Si₃N₄(0001) with 6.0 Si–H and 6.0 NH per nm²", "sort": "exchange of an end group", "process": "chemical etching, by neutral molecules or atoms in a vacuum, with no ions, light or solvent", "equation": "(*N)₂(*NH)SiH + HF(g) → (*N)₂(*NH)SiF + H₂(g)", "notation": "A star marks an atom that is bound to the rest of the solid, a dot a dangling bond, and (g) one molecule or atom in the gas.", "surface": "β-Si₃N₄(0001) with 6.0 Si–H and 6.0 NH per nm².", "molecules": ["HF, hydrogen fluoride"], "series": [{"series": "A molecule breaks one of a surface atom's bonds (the proton's relay: none; the surface: β-Si₃N₄(0001) with 6.0 Si–H and 6.0 NH per nm²; the site: 1; the bond: to H; the atom's end groups: H; the atom's bonds to the solid: 3)", "what_changes": "the etchant", "here": "HF"}, {"series": "A molecule breaks one of a surface atom's bonds (the etchant: HF; the surface: β-Si₃N₄(0001) with 6.0 Si–H and 6.0 NH per nm²; the site: 1; the bond: to H; the atom's end groups: H; the atom's bonds to the solid: 3)", "what_changes": "the proton's relay", "here": "none"}, {"series": "A molecule breaks one of a surface atom's bonds (the etchant: HF; the proton's relay: none; the atom's end groups: H; the atom's bonds to the solid: 3; the kind of bond: an end group's)", "what_changes": "the surface and its site", "here": "β-Si₃N₄(0001) with 6.0 Si–H and 6.0 NH per nm²; site 1; (*N)₂(*NH)SiH; bond to H"}], "method": {"slab": "The slab was cut from the bulk crystal, with five atomic planes. Its lowest layers are held at the bulk's places, and their cut bonds are capped with H. Its top was annealed with the learned potential PET-MAD-S 1.6, and r²SCAN+rVV10 then chose among several forms. For this record DFT relaxed all but the 60 held atoms of the slab's 141 (Si₄₅N₆₀H₃₆), in a periodic cell of 13.16 by 13.16 Å at 120° (1.50 nm²) that is 22.5 Å high. The cell's sides and the held atoms' places were set beforehand, with our DFT code, another plane-wave PAW code.", "dft": "Plane-wave PAW DFT in VASP 6.6.1, with a cutoff of 500 eV, the Γ point alone, Gaussian smearing of 0.01 eV and a dipole correction. Each gas is one molecule in a box, at the same cutoff. The PAW datasets are VASP's F_GW_new, H_GW, N_GW_new and Si, whose projectors are applied in real space on slabs. Structures were converged on r²SCAN+rVV10's own forces, to 0.03 eV/Å unless a doubt says otherwise, by our optimiser, in which a learned potential only chooses the next point. Each energy is then a single point from a fresh start, with its total moment held at a whole number. Where a closed shell on a slab had orbitals that polarise easily, or a narrow gap, a start with opposed moments was tried too, and a triplet if that won, if the gap was narrow or, in r²SCAN+rVV10, if one atom had filled and empty levels close together. A molecule with a small gap was tried at other total moments. Other methods began from r²SCAN+rVV10's moments, and on a slab kept an open shell's total. The lowest state is given, and that search can miss a lower one. The values in HSE06-D3(BJ), rev-vdW-DF2 and RPBE are such single points on r²SCAN+rVV10's structures, and not those methods' own minima or saddles. RPBE has no dispersion term, so can put a state that dispersion binds, as it does a large adsorbed molecule, far too high. Short launches in RPBE start each run, seed its spins, and print the charges of r²SCAN+rVV10's orbitals, which they then hold still. Their energies and forces, of which VASP can warn, aren't used. HSE06's exact exchange is on VASP's coarser grid (PRECFOCK = Fast), which by an estimate puts about 1% of such cases off by 0.02 to 0.05 eV, or over 10% of a small value.", "search": "Paths were searched with the potential PET-MAD (PET-MAD-S 1.6, learned from r²SCAN without spin), with D3(BJ) added. From 1 choice of reacting atoms it relaxed 112 poses with the bonds half made, tried to climb from 16 of them to saddles, and drove the bonds from 10 other starts, and found 26 paths, repeats included. 4 of the lowest paths were then tried in DFT. The record gives one that runs downhill from the gas if there is one, and otherwise the lowest, preferring those without side reactions. Each saddle has a negative curvature in DFT, and was followed down on both sides. A lower path, or another reaction altogether, may exist. Any barrier between the gas and the path's start wasn't searched for in DFT. Beside those counts, a second search from 35 new starts, with another learned potential, offered DFT two further paths. The path that is given came from it. The lowest product was also sought by a second search, from new starts.", "clusters": "A value “on a cluster” is the slab's in HSE06-D3(BJ), plus the named method's less HSE06-D3(BJ)'s on H8FN3Si, which is cut from each structure around the reacting atoms, with H on its 5 cut bonds. A gas is its own cluster. Those runs are PySCF's, all-electron and scalar-relativistic (X2C), with density fitting and no counterpoise correction. The functionals are in x2c-TZVPPall with added diffuse functions, and the VV10 and rVV10 terms are evaluated on densities that were converged without them. CCSD(T) is on restricted Hartree–Fock orbitals in x2c-TZVPPall, with a frozen core, and without the empty natural orbitals that MP2 and HSE06 hardly fill. MP2 adds those orbitals and the step to x2c-QZVPPall with diffuse functions, without extrapolating. Whatever the cluster leaves out, such as most of a molecule's binding by dispersion, stays the hybrid's. As a test of the cut, the change from r²SCAN+rVV10 to HSE06-D3(BJ) in the barrier differs by 0.08 eV between cluster and slab, or 5% of that value. In six steps of deposition, ωB97M-V's values on a cluster lay a mean 0.07 eV (6%) from its values on the whole slab in our DFT code, mostly binding more, and 0.19 eV (25%) for one adsorption.", "zero_point_terms": "They are harmonic, from the vibrations of 8 atoms at and around the reacting bonds, with all the others held. DFT's are from central differences of 0.03 Å, which soften the turning of an X–H, so that a free H₂'s or HF's reads up to about 200i cm⁻¹. "}, "known_errors": ["Where 17 saddles from the same search were set against experiments, mostly for small molecules on silicon and metals, r²SCAN+rVV10's energy from the gas was off by 0.38 eV on average (70% of their mean size), and too low in 16. Against seven measured activation energies of eliminations from silanes, halodisilanes and germanes in the gas, r²SCAN+rVV10 with zero-point terms was off by 0.18 eV on average (8%), and missed our mark on the changes between like reactions (0.28 eV off, or about 100% of their mean size). On those molecules ωB97M-V (7%) and CCSD(T) (5%) met our marks. The highest step of one atom's removal didn't predict the measured activation energies of eight whole etches of Si and SiO₂, and missed our mark. Three of those, all by halogens or their atoms, had a stage for which no path to a stable product was found, and the other five were off by 0.8 eV on average (about 80%). These checks, and any counts of repeated searches, are from calculations in our DFT code, another code. The quickest 26 of 28 steps that were searched afresh in both codes had the same sort of outcome, though in one a search found only a part of the path. Their r²SCAN+rVV10 barriers and other energies differed by a mean 0.018 eV (under 2%), and by at most 0.05 eV but for two reaction energies (0.13 and 0.28 eV), whose searches probably found different products. The other 2 weren't compared.", "In a random 44 steps with a whole barrier, a harder search from another seed moved that by a mean 0.04 eV (3%), and lowered no highest saddle by over 0.05 eV, but in two it found only a barrier 0.3 or 0.5 eV (5 or 48%) higher. Of eight with a partial or stray path, it lowered one by 1.05 eV (75% of those barriers' mean). Of 11 with no barrier, it gave a saddle in one. ", "Energies are electronic ones, extrapolated to no smearing, with no zero-point, thermal or entropy terms and no spin–orbit coupling. They hold for this slab and coverage, and the slab's size wasn't varied for this case."], "doubts": ["The crystal's own narrow channels run straight through the slab, to its held back."], "reacting_bonds": {"mechanism_searched": "The reacting Si atom gains F, and the H atom from which it parts gains H.", "site_and_mechanism": "directly", "bonds_to_form": ["Si85–F142", "H133–H143"], "bonds_to_break": ["F142–H143", "Si85–H133"]}, "outcome": "One saddle was found on the path.", "values": [{"quantity": "barrier", "definition": "The energy of the saddle less that of the adsorbed complex. The path itself starts 0.16 eV above the latter, and no barrier between those two was calculated.", "eV": {"r²SCAN+rVV10": 1.61, "CCSD(T) on a cluster": 1.85, "HSE06-D3(BJ)": 1.69, "rev-vdW-DF2": 1.56, "RPBE": 1.55, "ωB97M-V on a cluster": 1.73}, "agreement": "The slab's 3 methods with dispersion span 0.13 eV, or 8% of r²SCAN+rVV10's value.", "zero_point_term_to_add_eV": {"r²SCAN+rVV10": -0.08}}, {"quantity": "saddle's energy from the gas", "definition": "The energy of the saddle less that of the reactants apart. It's negative where the saddle lies below the gas's level.", "eV": {"r²SCAN+rVV10": 1.09, "CCSD(T) on a cluster": 1.42, "HSE06-D3(BJ)": 1.23, "rev-vdW-DF2": 1.08, "RPBE": 1.41, "ωB97M-V on a cluster": 1.27}, "agreement": "The slab's 3 methods with dispersion agree on the sign, and span 0.15 eV, or 14% of r²SCAN+rVV10's value. RPBE, without dispersion, has the same sign as r²SCAN+rVV10.", "zero_point_term_to_add_eV": {"r²SCAN+rVV10": 0.0}}, {"quantity": "reverse barrier", "definition": "The energy of the saddle less that of the path's end.", "eV": {"r²SCAN+rVV10": 2.77, "CCSD(T) on a cluster": 3.02, "HSE06-D3(BJ)": 2.74, "rev-vdW-DF2": 2.64, "RPBE": 2.7, "ωB97M-V on a cluster": 2.87}, "agreement": "The slab's 3 methods with dispersion span 0.13 eV, or 5% of r²SCAN+rVV10's value.", "zero_point_term_to_add_eV": {"r²SCAN+rVV10": 0.1}}, {"quantity": "adsorption energy", "definition": "The energy of the adsorbed complex less that of the reactants apart. It's negative where the gas binds, before it reacts. Only places near the reacting sites were searched.", "eV": {"r²SCAN+rVV10": -0.52, "CCSD(T) on a cluster": -0.43, "HSE06-D3(BJ)": -0.46, "rev-vdW-DF2": -0.48, "RPBE": -0.13, "ωB97M-V on a cluster": -0.46}, "agreement": "The slab's 3 methods with dispersion agree on the sign, and span 0.06 eV, or 12% of r²SCAN+rVV10's value. RPBE, without dispersion, has the same sign as r²SCAN+rVV10.", "zero_point_term_to_add_eV": {"r²SCAN+rVV10": 0.08}}, {"quantity": "reaction energy", "definition": "The energy of the products apart less that of the reactants apart. It's negative where the step releases energy. The surface after was relaxed from this path's end, and may not be in its lowest form.", "eV": {"r²SCAN+rVV10": -1.62, "CCSD(T) on a cluster": -1.52, "HSE06-D3(BJ)": -1.42, "rev-vdW-DF2": -1.49, "RPBE": -1.31, "ωB97M-V on a cluster": -1.52}, "agreement": "The slab's 3 methods with dispersion agree on the sign, and span 0.20 eV, or 12% of r²SCAN+rVV10's value. RPBE, without dispersion, has the same sign as r²SCAN+rVV10.", "zero_point_term_to_add_eV": {"r²SCAN+rVV10": -0.14}}, {"quantity": "reaction energy before anything leaves", "definition": "The energy of the path's end less that of the reactants apart.", "eV": {"r²SCAN+rVV10": -1.69, "CCSD(T) on a cluster": -1.6, "HSE06-D3(BJ)": -1.51, "rev-vdW-DF2": -1.56, "RPBE": -1.28, "ωB97M-V on a cluster": -1.6}, "agreement": "The slab's 3 methods with dispersion agree on the sign, and span 0.18 eV, or 11% of r²SCAN+rVV10's value. RPBE, without dispersion, has the same sign as r²SCAN+rVV10.", "zero_point_term_to_add_eV": {"r²SCAN+rVV10": -0.09}}, {"quantity": "desorption energy of what leaves", "definition": "The energy of the products apart less that of the path's end. It includes the surface's relaxation afterwards, and no barrier to it was searched for.", "eV": {"r²SCAN+rVV10": 0.06, "CCSD(T) on a cluster": 0.08, "HSE06-D3(BJ)": 0.09, "rev-vdW-DF2": 0.07, "RPBE": -0.03, "ωB97M-V on a cluster": 0.08}, "agreement": "The slab's 3 methods with dispersion agree on the sign, and span 0.03 eV.", "zero_point_term_to_add_eV": {"r²SCAN+rVV10": -0.04}}], "rate_constants": {"about": "log₁₀ of rates in s⁻¹ over one saddle at one site, by harmonic transition-state theory. Each takes its method's energies, and r²SCAN+rVV10's quantum vibrations of the atoms that the zero-point terms cover, with those under 50 cm⁻¹ raised to that. The spread is that of the methods with dispersion. It isn't the whole error, since tunnelling, other paths, anharmonic motion and the other atoms' entropy are left out. None is given where a barrier is too low for the theory, or from a molecule that the method binds by under 3kT. They haven't been checked against measurements, and aren't rates of growth or etching.", "tables": [{"of": "From the gas over the saddle. It's for a free site and an ideal gas at 1 Torr, and holds while adsorbed molecules mostly desorb again. None is given where they would mostly fill the site.", "rates": [{"celsius": 25, "log10_per_second": {"r²SCAN+rVV10": -15.4, "CCSD(T) on a cluster": -21.0, "HSE06-D3(BJ)": -17.9, "rev-vdW-DF2": -15.3, "RPBE": -20.9, "ωB97M-V on a cluster": -18.4}, "spread_in_decades": 5.7}, {"celsius": 250, "log10_per_second": {"r²SCAN+rVV10": -7.6, "CCSD(T) on a cluster": -10.8, "HSE06-D3(BJ)": -9.1, "rev-vdW-DF2": -7.6, "RPBE": -10.8, "ωB97M-V on a cluster": -9.4}, "spread_in_decades": 3.2}, {"celsius": 600, "log10_per_second": {"r²SCAN+rVV10": -3.4, "CCSD(T) on a cluster": -5.4, "HSE06-D3(BJ)": -4.3, "rev-vdW-DF2": -3.4, "RPBE": -5.3, "ωB97M-V on a cluster": -4.5}, "spread_in_decades": 2.0}]}, {"of": "From the adsorbed complex over the saddle. The molecule can desorb instead, so this doesn't rank gases by how readily they react.", "rates": [{"celsius": 25, "log10_per_second": {"r²SCAN+rVV10": -13.5, "CCSD(T) on a cluster": -17.6, "HSE06-D3(BJ)": -15.0, "rev-vdW-DF2": -12.7, "RPBE": null, "ωB97M-V on a cluster": -15.5}, "spread_in_decades": 4.9}, {"celsius": 250, "log10_per_second": {"r²SCAN+rVV10": -2.3, "CCSD(T) on a cluster": -4.7, "HSE06-D3(BJ)": -3.2, "rev-vdW-DF2": -1.9, "RPBE": null, "ωB97M-V on a cluster": -3.5}, "spread_in_decades": 2.8}, {"celsius": 600, "log10_per_second": {"r²SCAN+rVV10": 3.6, "CCSD(T) on a cluster": 2.2, "HSE06-D3(BJ)": 3.1, "rev-vdW-DF2": 3.9, "RPBE": null, "ωB97M-V on a cluster": 2.9}, "spread_in_decades": 1.7}]}]}, "notes": ["A separate search over sites and conformers found no product of this equation alone that lies more than 0.05 eV below this path's."], "states": {"about": "All of these are r²SCAN+rVV10's, unless a key names another method. An atom's number is its place in the cell, and a bonded neighbour is any atom within about 1.3 times the sum of the covalent radii, which at a saddle can be a mere contact. Energies count from the surface before the step, with any arriving gas far away. An imaginary wavenumber is from DFT's curvature along a direction that the optimiser's model gave, so its size is roughly a lower limit. Stiff vibrations are the harmonic ones above 1300 cm⁻¹, of the atoms around the reacting bonds alone. A slab's gap and edges are those of the whole thin slab at its k-points, surface states and underside included, so they aren't the material's own. Where a molecule has no bound empty level, its LUMO is a state of its box. The dipole is the whole cell's, and is positive where its positive end is on top. Bader's charges are from VASP's smooth valence density, in basins that critic2 found, and in tests lay up to 0.23 e from those of our DFT code (about 6% of Si's, and 10% of H's). ", "in_order": [{"state": "the surface before the step", "is": "a minimum", "lengths_Å": {"Si85–H133": 1.48}, "stiff_vibrations_per_cm": [2218, 3538], "bonded_neighbours_Å": {"Si85": "H133 1.48, N99 1.71, N94 1.73, N79 1.73", "H133": "Si85 1.48"}, "bader_charges_e": {"Si85": 2.99, "H133": -0.68}, "gap_eV": {"r²SCAN+rVV10": 4.51, "HSE06-D3(BJ)": 4.91}, "band_edges_from_the_vacuum_eV": {"r²SCAN+rVV10": {"highest_filled": -5.15, "lowest_empty": -0.64}, "HSE06-D3(BJ)": {"highest_filled": -5.74, "lowest_empty": -0.83}}, "dipole_e_Å": -0.03}, {"state": "the arriving gas", "is": "a molecule of HF", "lengths_Å": {"F142–H143": 0.92}, "stiff_vibrations_per_cm": [4055], "bonded_neighbours_Å": {"F142": "H143 0.92", "H143": "F142 0.92"}, "bader_charges_e": {"F142": -0.77, "H143": 0.77}, "homo_lumo_gap_eV": {"r²SCAN+rVV10": 9.72, "HSE06-D3(BJ)": 10.73}}, {"state": "the adsorbed complex", "is": "a minimum off the path, the lowest that was found with the gas whole, which may lie at another site", "energy_eV": -0.52, "lengths_Å": {"F142–H143": 0.97, "H143–N100": 1.72, "H143–Si64": 2.69}, "stiff_vibrations_per_cm": [2289, 3028, 3544], "bonded_neighbours_Å": {"Si64": "N73 1.72, N77 1.73, N58 1.74, N100 1.76", "N100": "H124 1.02, Si88 1.76, Si64 1.76", "F142": "H143 0.97", "H143": "F142 0.97"}, "bader_charges_e": {"Si64": 3.09, "N100": -1.96, "F142": -0.81, "H143": 0.73, "sum over the atoms from the gas": -0.08}, "gap_eV": {"r²SCAN+rVV10": 4.55, "HSE06-D3(BJ)": 4.96}, "dipole_e_Å": -0.29}, {"state": "the path's start", "is": "a minimum", "energy_eV": -0.36, "lengths_Å": {"Si85–F142": 3.37, "H133–H143": 2.12, "F142–H143": 0.94, "Si85–H133": 1.47}}, {"state": "the saddle", "is": "a saddle", "energy_eV": 1.09, "lengths_Å": {"Si85–F142": 2.02, "H133–H143": 0.93, "F142–H143": 1.22, "Si85–H133": 1.7}, "angles_deg": {"H143–F142–Si85": 62, "H133–Si85–F142": 68, "F142–H143–H133": 150, "Si85–H133–H143": 80}, "imaginary_wavenumber_per_cm": 822, "stiff_vibrations_per_cm": [1764, 2326, 3549], "bonded_neighbours_Å": {"Si85": "H133 1.70, H143 1.79, N99 1.70, N94 1.71, N79 1.76, F142 2.02", "H133": "H143 0.93, Si85 1.70", "F142": "H143 1.22, Si85 2.02", "H143": "H133 0.93, F142 1.22, Si85 1.79"}, "bader_charges_e": {"Si85": 3.08, "H133": -0.49, "F142": -0.78, "H143": 0.43}, "gap_eV": {"r²SCAN+rVV10": 4.46, "HSE06-D3(BJ)": 4.97}, "dipole_e_Å": -0.22}, {"state": "the path's end", "is": "a minimum", "energy_eV": -1.69, "lengths_Å": {"Si85–F142": 1.61, "H133–H143": 0.75, "F142–H143": 2.61, "Si85–H133": 4.59}, "stiff_vibrations_per_cm": [3536, 4354], "bonded_neighbours_Å": {"Si85": "F142 1.61, N99 1.70, N94 1.71, N79 1.72", "H133": "H143 0.75", "F142": "Si85 1.61", "H143": "H133 0.75"}, "bader_charges_e": {"Si85": 3.15, "H133": -0.02, "F142": -0.87, "H143": 0.02}, "gap_eV": {"r²SCAN+rVV10": 4.56, "HSE06-D3(BJ)": 4.95}, "dipole_e_Å": -0.12}, {"state": "the surface after the step", "is": "a minimum", "lengths_Å": {"Si85–F142": 1.61}, "stiff_vibrations_per_cm": [3534], "bonded_neighbours_Å": {"Si85": "F142 1.61, N99 1.70, N94 1.71, N79 1.72", "F142": "Si85 1.61"}, "bader_charges_e": {"Si85": 3.15, "F142": -0.87}, "gap_eV": {"r²SCAN+rVV10": 4.56, "HSE06-D3(BJ)": 4.94}, "band_edges_from_the_vacuum_eV": {"r²SCAN+rVV10": {"highest_filled": -5.27, "lowest_empty": -0.72}, "HSE06-D3(BJ)": {"highest_filled": -5.87, "lowest_empty": -0.93}}, "dipole_e_Å": -0.13}, {"state": "the leaving gas", "is": "a molecule of H₂", "lengths_Å": {"H133–H143": 0.74}, "stiff_vibrations_per_cm": [4373], "bonded_neighbours_Å": {"H133": "H143 0.74", "H143": "H133 0.74"}, "bader_charges_e": {"H133": -0.03, "H143": 0.03}, "homo_lumo_gap_eV": {"r²SCAN+rVV10": 10.86, "HSE06-D3(BJ)": 11.46}}]}, "structures": {"about": "Positions in Å of the reacting groups and the atoms that hold them, with the vacuum along +z. The minima and saddles are r²SCAN+rVV10's. The slab is periodic in its plane, so two bonded atoms may be printed a cell apart.", "the path's start": "N79 1.99 1.39 11.53; Si85 1.58 2.22 13.00; N94 2.20 3.82 13.14; N99 -0.13 2.35 12.95; H133 2.06 1.43 14.15; F142 0.23 -0.05 15.09; H143 0.72 -0.20 14.30", "the saddle": "N79 1.97 1.40 11.56; Si85 1.53 2.22 13.05; N94 2.21 3.79 13.15; N99 -0.16 2.34 12.93; H133 2.70 1.26 13.82; F142 1.18 2.03 15.03; H143 2.15 1.45 14.55", "the path's end": "N79 1.98 1.40 11.54; Si85 1.55 2.23 12.98; N94 2.19 3.81 13.15; N99 -0.15 2.36 12.95; H133 4.63 0.05 15.58; F142 2.03 1.40 14.26; H143 3.92 0.26 15.65"}, "run_times": ["search for the step's paths with the learned potential PET-MAD and D3(BJ) (143 atoms): 1,956 s on 16 vCPUs (AMD EPYC).", "starts for a second search with the learned potential PET-MAD and D3(BJ) (143 atoms): 497 s on 8 vCPUs (AMD EPYC).", "searches for saddles and their ends with a learned potential, and not DFT (143 atoms): 35 s on one shared H100.", "single points on a second search's paths with the learned potential PET-MAD and D3(BJ) (143 atoms): 116 s on 4 vCPUs (AMD EPYC).", "search for the lowest product with the learned potential PET-MAD and D3(BJ) (143 atoms): 166 s on 16 vCPUs (Intel Xeon).", "first guesses at the step's saddles with the learned potential PET-MAD and D3(BJ) (143 atoms): 404 s on 16 vCPUs (Intel Xeon).", "relaxations with a learned potential, and not DFT (141 atoms): 8 s on one shared H100.", "checks of the proposed structures with the learned potential PET-MAD and D3(BJ) (143 atoms): 82 s on 8 vCPUs (AMD EPYC).", "single points of a molecule or a capped cluster in HSE06-D3(BJ), ωB97M-V, r²SCAN+rVV10, in a triple-zeta basis, in PySCF, 7 runs (2 to 13 atoms): 5 to 69 s each on 8 vCPUs (AMD EPYC).", "CCSD(T) of a molecule or a capped cluster in a triple-zeta basis, with MP2 in a quadruple-zeta one, in PySCF, 7 runs (2 to 13 atoms): 4 to 74 s each on 8 vCPUs (AMD EPYC)."]}